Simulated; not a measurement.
{"formula": "ZrW2O8", "space_group": "P2_13", "property": "relaxed structure and ground state", "method": {"name": "r²SCAN", "program": "ABINIT 10.8.3", "in_general": "The crystal is relaxed with density functional theory in ABINIT, a plane-wave PAW code, using r²SCAN, a meta-GGA functional, with spin. DFT starts from a learned potential's guess (PET-MAD or PET-OMat) where that lies near the starting structure, and from the starting structure too where the guess goes far. A few collinear magnetic orders are tried wherever a moment survives, and the relaxation keeps the starting symmetry unless such an order lowers it. All this is at 0 K, for perfectly ordered crystals, without zero-point energy, spin–orbit coupling, a Hubbard U or long-range dispersion forces. ABINIT's PAW files are the JTH set, which was made with PBE.", "caveats": ["With this program's PAW files, the formation energies of some oxides, nitrides and fluorides lay 0.04 to 0.07 eV per atom from another program's in tests."]}, "structure": {"cell": {"a": 9.212}, "sites": [["Zr", "4a", 0.2517, 0.2517, 0.2517], ["W", "4a", 0.5915, 0.5915, 0.5915], ["W", "4a", 0.8496, 0.8496, 0.8496], ["O", "4a", 0.4839, 0.4839, 0.4839], ["O", "4a", 0.7405, 0.7405, 0.7405], ["O", "12b", 0.0361, 0.8062, 0.8164], ["O", "12b", 0.0445, 0.3037, 0.1881]], "relaxed_in": "r²SCAN", "starting_structure": "a measured one from the Crystallography Open Database", "before_relaxation": {"space_group": "P2_13", "cell": {"a": 9.155}, "sites": [["Zr", "4a", 0.2515, 0.2515, 0.2515], ["W", "4a", 0.5913, 0.5913, 0.5913], ["W", "4a", 0.8509, 0.8509, 0.8509], ["O", "4a", 0.4833, 0.4833, 0.4833], ["O", "4a", 0.7414, 0.7414, 0.7414], ["O", "12b", 0.0381, 0.8058, 0.82], ["O", "12b", 0.0427, 0.3026, 0.1883]]}}, "values": {"volume_Å3_per_atom": 17.77, "density_g_per_cm3": 4.99, "formation_energy_eV_per_atom": -2.639, "band_gap_eV": 4.13, "least_direct_gap_eV": 4.21, "magnetic_order": "none"}, "measured": ["Measured at an unlisted temperature: a = 9.155 Å (Acta Crystallographica C 51, 2210, 1995; COD 1000396). The relaxed volume is 1.9% larger. In the measured cell, the relaxed fractional coordinates put every atom within 0.04 Å of its measured place."], "notes_on_the_results": {"notes": ["Relaxed ZrW₂O₈: space group P2_13, 44 atoms in the primitive cell, 17.77 Å³ per atom, 4.99 g/cm³", "Neighbours: Zr has 6 O (3 at 2.05 and 3 at 2.11 Å) [ZrO₆ octahedron]. W1 has 5 O (1 at 1.72, 3 at 1.82 and 1 at 2.38 Å). W2 has 4 O (1 at 1.74 and 3 at 1.79 Å) [WO₄ tetrahedron]. O1 has 1 W at 1.72 Å. O2 has 2 W at 1.74 and 2.38 Å (180° apart). O3 and O4 have 1 W at 1.79 to 1.82 Å and 1 Zr at 2.05 to 2.11 Å (W–O–Zr 155 to 173°). The shortest Zr–W distance is 3.78 Å.", "Formation energy: −2.639 eV per atom, from ω-Zr (space group P6/mmm, lower in r²SCAN than its usual form), bcc W (space group Im-3m) and O₂ molecules.", "Magnetism: no moments survive from a start with parallel spins.", "Band gap (r²SCAN): 4.13 eV, indirect, from R to a point near k = (0.43, 0, 0). The least direct gap is 4.21 eV, at a point near k = (0.43, 0, 0). Here k is in the reciprocal axes of the conventional cell."]}, "run_times": {"this_calculation": ["The learned potential PET-MAD, first guess at the structure, which DFT may not use (44 atoms): 13 s on 4 vCPUs (Intel Xeon).", "ABINIT, r²SCAN single point, 2 runs (44 atoms): 14 min (32 k-points) and 24 min (2×2×2 k-mesh, spin-polarised, light settings) on 16 vCPUs (AMD EPYC).", "The learned potential PET-OMat, finite-difference Hessian to precondition DFT's relaxation (44 atoms): 11 s on 4 vCPUs (Intel Xeon).", "ABINIT, r²SCAN relaxation (44 atoms, 2×2×2 k-mesh, 4 steps): 62 min on 16 vCPUs (AMD EPYC).", "ABINIT, r²SCAN single point with band energies (44 atoms, 3×3×3 k-mesh, bands at 88 k-points): 55 min on 16 vCPUs (AMD EPYC).", "Together these used 41 vCPU-hours."]}}